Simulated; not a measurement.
{"formula": "Ca3Zn8Al", "space_group": "R3m", "property": "Bader charges", "method": {"name": "r²SCAN, with Bader's analysis of the density", "program": "our DFT code", "known_error": "In our tests on over 100 crystals, our DFT code's and VASP's mean charges of an element differed by 0.01 e in the median, and by about 0.3 e at most, in perchlorates, where our DFT code's match a calculation with all the electrons."}, "notes": ["Sites are numbered by element in the order of the structure's list, and are given only where an element's atoms differ by 0.05 e or more.", "A Bader charge is not an oxidation state: in a salt it's usually smaller, and in an alloy it also counts how the atoms share the space.", "Our own script averages the atoms' charges, and gives any maximum of the density on a bond between two like atoms of a non-metal or metalloid to those atoms.", "Electrons between the atoms, as in an electride, count as an atom's unless the density has a maximum there."], "values": {"mean_charges_e": {"Ca": 1.29, "Zn": -0.49, "Al": 0.04}, "charges_of_unlike_sites_e": {"Zn1": -0.31, "Zn2": -0.64, "Zn3": -0.44, "Zn4": -0.55}, "mean_basin_volumes_Å3": {"Ca": 13.9, "Zn": 19.7, "Al": 21.6}}, "structure": {"cell": {"a": 5.405, "c": 26.216}, "sites": [["Ca", "3a", 0, 0, 0], ["Ca", "3a", 0, 0, 0.1258], ["Ca", "3a", 0, 0, 0.5057], ["Zn", "3a", 0, 0, 0.3141], ["Zn", "3a", 0, 0, 0.8148], ["Zn", "9b", 0.1657, 0.8343, 0.8984], ["Zn", "9b", 0.1671, 0.8329, 0.3956], ["Al", "3a", 0, 0, 0.6319]], "relaxed_in": "r²SCAN", "starting_structure": "a calculated one from the Alexandria database"}, "ground_state": {"method": "r²SCAN", "program": "our DFT code", "energy_above_hull_meV_per_atom": 105, "magnetic_order": "none"}, "run_times": {"this_property": ["Our DFT code, r²SCAN single point with Bader charges (12 atoms, 500 k-points): 97 s on 4 vCPUs (Intel Xeon)."]}}